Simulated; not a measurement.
{"material": "amorphous La₂Si₂O₇ on 4H-SiC", "family": "amorphous insulators on GaN and silicon carbide", "design": {"channel": "4H-SiC", "host": "La", "guest": "Si", "share": 0.5, "nitrogen": 0}, "what": "one periodic stack of amorphous La₂Si₂O₇ and 4H-SiC(0001), with two interfaces", "formula": "La18C120H24O75Si138", "method": "Quenched from the melt with the learned potential PET-MAD, and partly relaxed in r²SCAN with the channel's inner planes held. The barriers use this stack's line-up, HSE06 edges for the channel, and dielectric-dependent PBE0 edges for the vibrating glass. The channel is two mirrored halves, whose backs are capped with hydrogen and face each other across a gap.", "check_against_measurements": {"summary": "Barriers for holes were compared with 18 photoemission values from three groups, mostly of simple oxides on GaN. A change of insulator within one group's values was 0.63 eV off, against 1.03 eV for predicting no change, but among the metal oxides alone it was hardly better than predicting no change. Barriers for electrons failed the same check (1.6 eV off, no better than no change), and oxynitrides, the interface's own dipole and the other properties are unchecked.", "properties": {"barrier for holes": {"bar": "missed, with an error in a change of 0.63 eV, where 0.5 was allowed and predicting no change gives 1.03", "least_change_taken_as_resolved": "0.65 eV"}}, "failed": {"barrier for electrons": "an error in a change of 1.63 eV, against a bar of 0.50 and 1.60 for predicting no change"}}, "known_limit": "Against 12 measured cases on GaN and SiC, ten of this method's conduction edges were within about 0.8 eV, as often high as low. MgO's was about 3 eV too low, and that of an oxide of Al and Ti 1.5 eV too high. So a change in the barrier for electrons between insulators was no better than predicting none.", "caveats": ["By our own rule, a cell is partly crystallised if its cations' strongest Bragg peak is over half a perfect crystal's. Glassy ones have 0.15 to 0.4 of it, and some lie between.", "The hybrid's gaps of these glasses can miss those of real films by about 2 eV either way. Silica's is 9.9 eV against a measured 8.9 (Afanas'ev and Stesmans, 2000), and MgO's barriers on GaN are 2.3 eV for holes and 0.1 for electrons, against a measured 1.2 and 2.8 (Supardan and colleagues, 2019)."], "against_photoemission": "This very pair wasn't compared. In the check's SiO₂ on 4H-SiC, the insulator's conduction edge over the channel's valence edge is 0.13 eV above one group's measured value, and the barrier for holes is 0.88 eV above one group's measured value. This design may miss by another amount.", "quench_ps": 13.8, "partly_crystallised": false, "strongest_bragg_peak_of_the_cations": 0.23, "barriers_ev": {"electrons": 1.714, "holes": 1.9}, "r2scan_gap_at_one_k_point_ev": 2.347, "largest_force_left_ev_angstrom": 0.131, "structure_from_learned_potential": {"lattice_angstrom": [[9.228, 5.328, 0.0], [-9.228, 5.328, 0.0], [0.0, 0.0, 45.991]], "sites_fractional": [["Si", 0.9926, 0.496, 0.5939], ["Si", 0.168, 0.8307, 0.5972], ["Si", 0.0023, 0.0003, 0.5977], ["Si", 0.1678, 0.3335, 0.5947], ["Si", 0.33, 0.6665, 0.5957], ["Si", 0.3327, 0.1694, 0.595], ["Si", 0.4988, 0.4994, 0.5947], ["Si", 0.6639, 0.8269, 0.5969], ["Si", 0.5053, 0.0008, 0.5954], ["Si", 0.665, 0.3343, 0.5925], ["Si", 0.8335, 0.6637, 0.5947], ["Si", 0.8308, 0.166, 0.5957], ["C", 0.1632, 0.6646, 0.5823], ["C", 0.3345, 0.0002, 0.584], ["C", 0.1653, 0.1655, 0.5817], ["C", 0.3333, 0.502, 0.5818], ["C", 0.4998, 0.8314, 0.5825], ["C", 0.4974, 0.333, 0.581], ["C", 0.6666, 0.6647, 0.5824], ["C", 0.832, 0.9971, 0.584], ["C", 0.6667, 0.167, 0.5811], ["C", 0.8313, 0.4996, 0.5794], ["C", 0.0019, 0.8331, 0.5835], ["C", 0.9993, 0.3312, 0.5827], ["Si", 0.1659, 0.6666, 0.5411], ["Si", 0.3333, 1.0, 0.5416], ["Si", 0.1661, 0.1662, 0.5409], ["Si", 0.3334, 0.5006, 0.5408], ["Si", 0.5002, 0.8329, 0.5412], ["Si", 0.4992, 0.3333, 0.5403], ["Si", 0.6665, 0.6664, 0.541], ["Si", 0.833, 0.9992, 0.5418], ["Si", 0.6667, 0.1665, 0.5405], ["Si", 0.8332, 0.5003, 0.5397], ["Si", 0.0007, 0.8334, 0.5416], ["Si", 0.9998, 0.3327, 0.541], ["C", 0.1667, 0.5, 0.5275], ["C", 0.3333, 0.8333, 0.5275], ["C", 0.1667, 1.0, 0.5275], ["C", 0.3333, 0.3333, 0.5275], ["C", 0.5, 0.6667, 0.5275], ["C", 0.5, 0.1667, 0.5275], ["C", 0.6667, 0.5, 0.5275], ["C", 0.8333, 0.8333, 0.5275], ["C", 0.6667, 1.0, 0.5275], ["C", 0.8333, 0.3333, 0.5275], ["C", 0.0, 0.6667, 0.5275], ["C", 0.0, 0.1667, 0.5275], ["Si", 0.1667, 0.5, 0.4864], ["Si", 0.3333, 0.8333, 0.4864], ["Si", 0.1667, 1.0, 0.4864], ["Si", 0.3333, 0.3333, 0.4864], ["Si", 0.5, 0.6667, 0.4864], ["Si", 0.5, 0.1667, 0.4864], ["Si", 0.6667, 0.5, 0.4864], ["Si", 0.8333, 0.8333, 0.4864], ["Si", 0.6667, 1.0, 0.4864], ["Si", 0.8333, 0.3333, 0.4864], ["Si", 0.0, 0.6667, 0.4864], ["Si", 0.0, 0.1667, 0.4864], ["C", 0.1667, 0.6667, 0.4727], ["C", 0.3333, 0.0, 0.4727], ["C", 0.1667, 0.1667, 0.4727], ["C", 0.3333, 0.5, 0.4727], ["C", 0.5, 0.8333, 0.4727], ["C", 0.5, 0.3333, 0.4727], ["C", 0.6667, 0.6667, 0.4727], ["C", 0.8333, 0.0, 0.4727], ["C", 0.6667, 0.1667, 0.4727], ["C", 0.8333, 0.5, 0.4727], ["C", 0.0, 0.8333, 0.4727], ["C", 0.0, 0.3333, 0.4727], ["Si", 0.1667, 0.6667, 0.4316], ["Si", 0.3333, 0.0, 0.4316], ["Si", 0.1667, 0.1667, 0.4316], ["Si", 0.3333, 0.5, 0.4316], ["Si", 0.5, 0.8333, 0.4316], ["Si", 0.5, 0.3333, 0.4316], ["Si", 0.6667, 0.6667, 0.4316], ["Si", 0.8333, 0.0, 0.4316], ["Si", 0.6667, 0.1667, 0.4316], ["Si", 0.8333, 0.5, 0.4316], ["Si", 0.0, 0.8333, 0.4316], ["Si", 0.0, 0.3333, 0.4316], ["C", 1.0, 0.5, 0.4181], ["C", 0.1667, 0.8333, 0.4181], ["C", 0.0, 0.0, 0.4181], ["C", 0.1667, 0.3333, 0.4181], ["C", 0.3333, 0.6667, 0.4181], ["C", 0.3333, 0.1667, 0.4181], ["C", 0.5, 0.5, 0.4181], ["C", 0.6667, 0.8333, 0.4181], ["C", 0.5, 1.0, 0.4181], ["C", 0.6667, 0.3333, 0.4181], ["C", 0.8333, 0.6667, 0.4181], ["C", 0.8333, 0.1667, 0.4181], ["Si", 1.0, 0.5, 0.3769], ["Si", 0.1667, 0.8333, 0.3769], ["Si", 0.0, 0.0, 0.3769], ["Si", 0.1667, 0.3333, 0.3769], ["Si", 0.3333, 0.6667, 0.3769], ["Si", 0.3333, 0.1667, 0.3769], ["Si", 0.5, 0.5, 0.3769], ["Si", 0.6667, 0.8333, 0.3769], ["Si", 0.5, 1.0, 0.3769], ["Si", 0.6667, 0.3333, 0.3769], ["Si", 0.8333, 0.6667, 0.3769], ["Si", 0.8333, 0.1667, 0.3769], ["C", 0.1667, 0.6667, 0.3632], ["C", 0.3333, 0.0, 0.3632], ["C", 0.1667, 0.1667, 0.3632], ["C", 0.3333, 0.5, 0.3632], ["C", 0.5, 0.8333, 0.3632], ["C", 0.5, 0.3333, 0.3632], ["C", 0.6667, 0.6667, 0.3632], ["C", 0.8333, 0.0, 0.3632], ["C", 0.6667, 0.1667, 0.3632], ["C", 0.8333, 0.5, 0.3632], ["C", 0.0, 0.8333, 0.3632], ["C", 0.0, 0.3333, 0.3632], ["H", 0.1667, 0.6667, 0.3399], ["H", 0.3333, 0.0, 0.3399], ["H", 0.1667, 0.1667, 0.3399], ["H", 0.3333, 0.5, 0.3399], ["H", 0.5, 0.8333, 0.3399], ["H", 0.5, 0.3333, 0.3399], ["H", 0.6667, 0.6667, 0.3399], ["H", 0.8333, 0.0, 0.3399], ["H", 0.6667, 0.1667, 0.3399], ["H", 0.8333, 0.5, 0.3399], ["H", 0.0, 0.8333, 0.3399], ["H", 0.0, 0.3333, 0.3399], ["Si", 0.0011, 0.4979, 0.9995], ["Si", 0.1614, 0.8285, 0.0003], ["Si", 0.0026, 0.0002, 0.9998], ["Si", 0.1715, 0.3333, 0.9978], ["Si", 0.3356, 0.6689, 0.9978], ["Si", 0.3308, 0.163, 0.9985], ["Si", 0.5016, 0.5027, 0.0011], ["Si", 0.6686, 0.8371, 0.0017], ["Si", 0.4948, 0.998, 0.9998], ["Si", 0.6661, 0.3393, 0.9988], ["Si", 0.8324, 0.6692, 0.0031], ["Si", 0.8428, 0.1686, 0.9988], ["C", 0.1683, 0.665, 0.0129], ["C", 0.3297, 0.998, 0.0135], ["C", 0.1683, 0.1675, 0.013], ["C", 0.3347, 0.5022, 0.0123], ["C", 0.4998, 0.8339, 0.0132], ["C", 0.4974, 0.3331, 0.0129], ["C", 0.6654, 0.6682, 0.0151], ["C", 0.8356, 0.0012, 0.0137], ["C", 0.669, 0.1687, 0.0111], ["C", 0.8348, 0.5017, 0.0134], ["C", 0.9993, 0.8335, 0.0146], ["C", 0.005, 0.3342, 0.0131], ["Si", 0.1673, 0.6662, 0.0544], ["Si", 0.3325, 0.9999, 0.0546], ["Si", 0.1671, 0.1671, 0.0543], ["Si", 0.333, 0.5003, 0.0543], ["Si", 0.4994, 0.8332, 0.0547], ["Si", 0.4991, 0.3329, 0.0545], ["Si", 0.6661, 0.6668, 0.0558], ["Si", 0.8339, 0.0007, 0.0548], ["Si", 0.6674, 0.1672, 0.0537], ["Si", 0.8337, 0.4999, 0.0548], ["Si", 0.0003, 0.8337, 0.0553], ["Si", 0.0011, 0.3333, 0.0543], ["C", 0.1667, 0.5, 0.0683], ["C", 0.3333, 0.8333, 0.0683], ["C", 0.1667, 1.0, 0.0683], ["C", 0.3333, 0.3333, 0.0683], ["C", 0.5, 0.6667, 0.0683], ["C", 0.5, 0.1667, 0.0683], ["C", 0.6667, 0.5, 0.0683], ["C", 0.8333, 0.8333, 0.0683], ["C", 0.6667, 1.0, 0.0683], ["C", 0.8333, 0.3333, 0.0683], ["C", 0.0, 0.6667, 0.0683], ["C", 0.0, 0.1667, 0.0683], ["Si", 0.1667, 0.5, 0.1095], ["Si", 0.3333, 0.8333, 0.1095], ["Si", 0.1667, 1.0, 0.1095], ["Si", 0.3333, 0.3333, 0.1095], ["Si", 0.5, 0.6667, 0.1095], ["Si", 0.5, 0.1667, 0.1095], ["Si", 0.6667, 0.5, 0.1095], ["Si", 0.8333, 0.8333, 0.1095], ["Si", 0.6667, 1.0, 0.1095], ["Si", 0.8333, 0.3333, 0.1095], ["Si", 0.0, 0.6667, 0.1095], ["Si", 0.0, 0.1667, 0.1095], ["C", 0.1667, 0.6667, 0.1232], ["C", 0.3333, 0.0, 0.1232], ["C", 0.1667, 0.1667, 0.1232], ["C", 0.3333, 0.5, 0.1232], ["C", 0.5, 0.8333, 0.1232], ["C", 0.5, 0.3333, 0.1232], ["C", 0.6667, 0.6667, 0.1232], ["C", 0.8333, 0.0, 0.1232], ["C", 0.6667, 0.1667, 0.1232], ["C", 0.8333, 0.5, 0.1232], ["C", 0.0, 0.8333, 0.1232], ["C", 0.0, 0.3333, 0.1232], ["Si", 0.1667, 0.6667, 0.1643], ["Si", 0.3333, 0.0, 0.1643], ["Si", 0.1667, 0.1667, 0.1643], ["Si", 0.3333, 0.5, 0.1643], ["Si", 0.5, 0.8333, 0.1643], ["Si", 0.5, 0.3333, 0.1643], ["Si", 0.6667, 0.6667, 0.1643], ["Si", 0.8333, 0.0, 0.1643], ["Si", 0.6667, 0.1667, 0.1643], ["Si", 0.8333, 0.5, 0.1643], ["Si", 0.0, 0.8333, 0.1643], ["Si", 0.0, 0.3333, 0.1643], ["C", 1.0, 0.5, 0.1778], ["C", 0.1667, 0.8333, 0.1778], ["C", 0.0, 0.0, 0.1778], ["C", 0.1667, 0.3333, 0.1778], ["C", 0.3333, 0.6667, 0.1778], ["C", 0.3333, 0.1667, 0.1778], ["C", 0.5, 0.5, 0.1778], ["C", 0.6667, 0.8333, 0.1778], ["C", 0.5, 1.0, 0.1778], ["C", 0.6667, 0.3333, 0.1778], ["C", 0.8333, 0.6667, 0.1778], ["C", 0.8333, 0.1667, 0.1778], ["Si", 1.0, 0.5, 0.219], ["Si", 0.1667, 0.8333, 0.219], ["Si", 0.0, 0.0, 0.219], ["Si", 0.1667, 0.3333, 0.219], ["Si", 0.3333, 0.6667, 0.219], ["Si", 0.3333, 0.1667, 0.219], ["Si", 0.5, 0.5, 0.219], ["Si", 0.6667, 0.8333, 0.219], ["Si", 0.5, 1.0, 0.219], ["Si", 0.6667, 0.3333, 0.219], ["Si", 0.8333, 0.6667, 0.219], ["Si", 0.8333, 0.1667, 0.219], ["C", 0.1667, 0.6667, 0.2327], ["C", 0.3333, 0.0, 0.2327], ["C", 0.1667, 0.1667, 0.2327], ["C", 0.3333, 0.5, 0.2327], ["C", 0.5, 0.8333, 0.2327], ["C", 0.5, 0.3333, 0.2327], ["C", 0.6667, 0.6667, 0.2327], ["C", 0.8333, 0.0, 0.2327], ["C", 0.6667, 0.1667, 0.2327], ["C", 0.8333, 0.5, 0.2327], ["C", 0.0, 0.8333, 0.2327], ["C", 0.0, 0.3333, 0.2327], ["H", 0.1667, 0.6667, 0.256], ["H", 0.3333, 0.0, 0.256], ["H", 0.1667, 0.1667, 0.256], ["H", 0.3333, 0.5, 0.256], ["H", 0.5, 0.8333, 0.256], ["H", 0.5, 0.3333, 0.256], ["H", 0.6667, 0.6667, 0.256], ["H", 0.8333, 0.0, 0.256], ["H", 0.6667, 0.1667, 0.256], ["H", 0.8333, 0.5, 0.256], ["H", 0.0, 0.8333, 0.256], ["H", 0.0, 0.3333, 0.256], ["O", 0.0738, 0.1655, 0.8439], ["O", 0.4572, 0.8355, 0.9104], ["O", 0.3403, 0.361, 0.863], ["La", 0.5761, 0.8284, 0.7897], ["Si", 0.6596, 0.8129, 0.6675], ["Si", 0.2295, 0.6097, 0.7539], ["O", 0.8039, 0.3182, 0.7199], ["O", 0.0841, 0.4527, 0.7488], ["La", 0.037, 0.8218, 0.8577], ["La", 0.4885, 0.2762, 0.835], ["Si", 0.8176, 0.4896, 0.642], ["O", 0.6408, 0.182, 0.6737], ["O", 0.3466, 0.6756, 0.9619], ["O", 0.2598, 0.2342, 0.8007], ["O", 0.317, 0.3221, 0.6784], ["O", 0.7072, 0.0516, 0.8246], ["O", 0.6158, 0.4446, 0.8854], ["O", 0.3186, 0.6745, 0.6312], ["O", 0.797, 0.1004, 0.9026], ["Si", 0.9012, 0.8218, 0.7055], ["La", 0.445, 0.4492, 0.7206], ["O", 0.9012, 0.306, 0.798], ["O", 0.113, 0.5995, 0.672], ["La", 0.9962, 0.4809, 0.8336], ["La", 0.9107, 0.9858, 0.9228], ["La", 0.9528, 0.2062, 0.7467], ["O", 0.9569, 0.484, 0.6287], ["O", 0.6731, 0.8238, 0.9651], ["O", 0.972, 0.9946, 0.711], ["O", 0.8625, 0.1688, 0.9632], ["O", 0.0577, 0.8718, 0.9065], ["O", 0.5951, 0.5241, 0.8254], ["Si", 0.1669, 0.2886, 0.8691], ["Si", 0.6691, 0.6789, 0.9524], ["La", 0.9551, 0.6384, 0.9315], ["O", 0.1907, 0.3385, 0.6302], ["O", 0.3811, 0.996, 0.848], ["O", 0.7511, 0.7531, 0.7903], ["Si", 0.3356, 0.3459, 0.6443], ["O", 0.1883, 0.3387, 0.9622], ["La", 0.5412, 0.6179, 0.8721], ["O", 0.8102, 0.675, 0.9667], ["O", 0.1393, 0.8107, 0.9653], ["O", 0.1863, 0.8272, 0.6334], ["O", 0.9052, 0.5752, 0.8725], ["O", 0.82, 0.3898, 0.9113], ["O", 0.4584, 0.3185, 0.7609], ["Si", 0.6916, 0.3142, 0.6961], ["O", 0.2993, 0.6321, 0.7198], ["O", 0.179, 0.7314, 0.8307], ["O", 0.0041, 0.9945, 0.9649], ["Si", 0.7533, 0.6654, 0.8189], ["O", 0.7006, 0.9792, 0.673], ["O", 0.4742, 0.1538, 0.9074], ["O", 0.6149, 0.2216, 0.7986], ["O", 0.0293, 0.8063, 0.6886], ["O", 0.3343, 0.1966, 0.631], ["Si", 0.3463, 0.6806, 0.9259], ["O", 0.4007, 0.912, 0.7942], ["La", 0.2953, 0.9453, 0.9283], ["O", 0.7926, 0.4678, 0.6768], ["O", 0.6614, 0.3538, 0.9637], ["O", 0.3549, 0.6245, 0.7748], ["Si", 0.0948, 0.1125, 0.8122], ["Si", 0.7372, 0.1714, 0.8], ["La", 0.9992, 0.5786, 0.7136], ["O", 0.5307, 0.0054, 0.6307], ["O", 0.3307, 0.1567, 0.9627], ["O", 0.458, 0.7941, 0.8391], ["Si", 0.236, 0.7282, 0.6541], ["Si", 0.2852, 0.2179, 0.7654], ["O", 0.4779, 0.9878, 0.9646], ["O", 0.6738, 0.3522, 0.6279], ["O", 0.7086, 0.0796, 0.7689], ["O", 0.1036, 0.3984, 0.8693], ["La", 0.3975, 0.3245, 0.9265], ["O", 0.7658, 0.7659, 0.6823], ["O", 0.158, 0.7159, 0.7551], ["O", 0.509, 0.7158, 0.686], ["O", 0.7027, 0.7038, 0.9183], ["O", 0.8288, 0.6389, 0.6302], ["O", 0.8138, 0.1671, 0.6312], ["O", 0.3671, 0.5487, 0.913], ["O", 0.5029, 0.905, 0.7282], ["La", 0.6695, 0.1707, 0.9389], ["O", 0.5258, 0.5294, 0.9639], ["O", 0.8622, 0.7117, 0.7326], ["O", 0.7821, 0.7628, 0.8489], ["O", 0.991, 0.0829, 0.7848], ["La", 0.0214, 0.827, 0.7737], ["O", 0.2424, 0.0515, 0.758], ["Si", 0.757, 0.4245, 0.8821], ["La", 0.4912, 0.0944, 0.7545], ["La", 0.0575, 0.3736, 0.9261], ["O", 0.5503, 0.3114, 0.7082], ["O", 0.1389, 0.2121, 0.9014], ["La", 0.1565, 0.0352, 0.6718], ["O", 0.3513, 0.8394, 0.6786], ["O", 0.0194, 0.0043, 0.6327], ["O", 0.2185, 0.2828, 0.7419], ["O", 0.7216, 0.3063, 0.8562], ["O", 0.6515, 0.7994, 0.6322], ["O", 0.0998, 0.9651, 0.8171], ["O", 0.9956, 0.4899, 0.964], ["La", 0.6074, 0.0263, 0.8704], ["Si", 0.6719, 0.0845, 0.6522], ["O", 0.4801, 0.4831, 0.6307], ["Si", 0.3493, 0.856, 0.8275], ["Si", 0.4203, 0.7836, 0.7044], ["O", 0.8926, 0.6416, 0.8137], ["O", 0.1822, 0.6475, 0.9171]]}, "structure_after_r2scan": {"lattice_angstrom": [[9.228, 5.328, 0.0], [-9.228, 5.328, 0.0], [0.0, 0.0, 45.991]], "sites_fractional": [["Si", 0.9928, 0.4959, 0.5944], ["Si", 0.1675, 0.8307, 0.5971], ["Si", 0.001, 0.9997, 0.5977], ["Si", 0.1684, 0.3333, 0.5955], ["Si", 0.3304, 0.6671, 0.5958], ["Si", 0.3325, 0.1686, 0.5951], ["Si", 0.4989, 0.4991, 0.5951], ["Si", 0.6636, 0.8267, 0.5971], ["Si", 0.5056, 0.001, 0.5958], ["Si", 0.6649, 0.3339, 0.593], ["Si", 0.8333, 0.6637, 0.5951], ["Si", 0.8311, 0.1659, 0.596], ["C", 0.1631, 0.6641, 0.5823], ["C", 0.3347, 0.0, 0.5841], ["C", 0.1651, 0.1654, 0.5818], ["C", 0.3334, 0.5021, 0.5821], ["C", 0.4999, 0.8317, 0.5826], ["C", 0.4978, 0.3327, 0.5812], ["C", 0.6666, 0.6646, 0.5825], ["C", 0.8312, 0.9971, 0.584], ["C", 0.6669, 0.1673, 0.5813], ["C", 0.8313, 0.4995, 0.5797], ["C", 0.0012, 0.8327, 0.5835], ["C", 0.0001, 0.3314, 0.583], ["Si", 0.1657, 0.6662, 0.5412], ["Si", 0.3335, 1.0, 0.5417], ["Si", 0.166, 0.1661, 0.5411], ["Si", 0.3334, 0.5007, 0.5411], ["Si", 0.5003, 0.833, 0.5414], ["Si", 0.4993, 0.3332, 0.5405], ["Si", 0.6665, 0.6662, 0.5412], ["Si", 0.8328, 0.9991, 0.542], ["Si", 0.6667, 0.1665, 0.5407], ["Si", 0.8331, 0.5002, 0.54], ["Si", 0.0005, 0.8332, 0.5417], ["Si", 0.0001, 0.3327, 0.5413], ["C", 0.1667, 0.5, 0.5275], ["C", 0.3333, 0.8333, 0.5275], ["C", 0.1667, 1.0, 0.5275], ["C", 0.3333, 0.3333, 0.5275], ["C", 0.5, 0.6667, 0.5275], ["C", 0.5, 0.1667, 0.5275], ["C", 0.6667, 0.5, 0.5275], ["C", 0.8333, 0.8333, 0.5275], ["C", 0.6667, 1.0, 0.5275], ["C", 0.8333, 0.3333, 0.5275], ["C", 0.0, 0.6667, 0.5275], ["C", 0.0, 0.1667, 0.5275], ["Si", 0.1667, 0.5, 0.4864], ["Si", 0.3333, 0.8333, 0.4864], ["Si", 0.1667, 1.0, 0.4864], ["Si", 0.3333, 0.3333, 0.4864], ["Si", 0.5, 0.6667, 0.4864], ["Si", 0.5, 0.1667, 0.4864], ["Si", 0.6667, 0.5, 0.4864], ["Si", 0.8333, 0.8333, 0.4864], ["Si", 0.6667, 1.0, 0.4864], ["Si", 0.8333, 0.3333, 0.4864], ["Si", 0.0, 0.6667, 0.4864], ["Si", 0.0, 0.1667, 0.4864], ["C", 0.1667, 0.6667, 0.4727], ["C", 0.3333, 0.0, 0.4727], ["C", 0.1667, 0.1667, 0.4727], ["C", 0.3333, 0.5, 0.4727], ["C", 0.5, 0.8333, 0.4727], ["C", 0.5, 0.3333, 0.4727], ["C", 0.6667, 0.6667, 0.4727], ["C", 0.8333, 0.0, 0.4727], ["C", 0.6667, 0.1667, 0.4727], ["C", 0.8333, 0.5, 0.4727], ["C", 0.0, 0.8333, 0.4727], ["C", 0.0, 0.3333, 0.4727], ["Si", 0.1667, 0.6667, 0.4316], ["Si", 0.3333, 0.0, 0.4316], ["Si", 0.1667, 0.1667, 0.4316], ["Si", 0.3333, 0.5, 0.4316], ["Si", 0.5, 0.8333, 0.4316], ["Si", 0.5, 0.3333, 0.4316], ["Si", 0.6667, 0.6667, 0.4316], ["Si", 0.8333, 0.0, 0.4316], ["Si", 0.6667, 0.1667, 0.4316], ["Si", 0.8333, 0.5, 0.4316], ["Si", 0.0, 0.8333, 0.4316], ["Si", 0.0, 0.3333, 0.4316], ["C", 1.0, 0.5, 0.4181], ["C", 0.1667, 0.8333, 0.4181], ["C", 0.0, 0.0, 0.4181], ["C", 0.1667, 0.3333, 0.4181], ["C", 0.3333, 0.6667, 0.4181], ["C", 0.3333, 0.1667, 0.4181], ["C", 0.5, 0.5, 0.4181], ["C", 0.6667, 0.8333, 0.4181], ["C", 0.5, 1.0, 0.4181], ["C", 0.6667, 0.3333, 0.4181], ["C", 0.8333, 0.6667, 0.4181], ["C", 0.8333, 0.1667, 0.4181], ["Si", 1.0, 0.5, 0.3769], ["Si", 0.1667, 0.8333, 0.3769], ["Si", 0.0, 0.0, 0.3769], ["Si", 0.1667, 0.3333, 0.3769], ["Si", 0.3333, 0.6667, 0.3769], ["Si", 0.3333, 0.1667, 0.3769], ["Si", 0.5, 0.5, 0.3769], ["Si", 0.6667, 0.8333, 0.3769], ["Si", 0.5, 1.0, 0.3769], ["Si", 0.6667, 0.3333, 0.3769], ["Si", 0.8333, 0.6667, 0.3769], ["Si", 0.8333, 0.1667, 0.3769], ["C", 0.1667, 0.6667, 0.3632], ["C", 0.3333, 0.0, 0.3632], ["C", 0.1667, 0.1667, 0.3632], ["C", 0.3333, 0.5, 0.3632], ["C", 0.5, 0.8333, 0.3632], ["C", 0.5, 0.3333, 0.3632], ["C", 0.6667, 0.6667, 0.3632], ["C", 0.8333, 0.0, 0.3632], ["C", 0.6667, 0.1667, 0.3632], ["C", 0.8333, 0.5, 0.3632], ["C", 0.0, 0.8333, 0.3632], ["C", 0.0, 0.3333, 0.3632], ["H", 0.1667, 0.6667, 0.3399], ["H", 0.3333, 0.0, 0.3399], ["H", 0.1667, 0.1667, 0.3399], ["H", 0.3333, 0.5, 0.3399], ["H", 0.5, 0.8333, 0.3399], ["H", 0.5, 0.3333, 0.3399], ["H", 0.6667, 0.6667, 0.3399], ["H", 0.8333, 0.0, 0.3399], ["H", 0.6667, 0.1667, 0.3399], ["H", 0.8333, 0.5, 0.3399], ["H", 0.0, 0.8333, 0.3399], ["H", 0.0, 0.3333, 0.3399], ["Si", 0.0004, 0.498, 0.9998], ["Si", 0.1617, 0.8288, 0.0005], ["Si", 0.0021, 1.0, 0.0004], ["Si", 0.1709, 0.3336, 0.9983], ["Si", 0.3357, 0.6689, 0.9982], ["Si", 0.3307, 0.1634, 0.9989], ["Si", 0.5015, 0.5029, 0.0014], ["Si", 0.6684, 0.8368, 0.0021], ["Si", 0.4951, 0.998, 0.0002], ["Si", 0.6654, 0.3396, 0.9993], ["Si", 0.8323, 0.669, 0.0033], ["Si", 0.8426, 0.1683, 0.9994], ["C", 0.1683, 0.6651, 0.0131], ["C", 0.3299, 0.9982, 0.0137], ["C", 0.1679, 0.1675, 0.0133], ["C", 0.3349, 0.5026, 0.0127], ["C", 0.5, 0.8339, 0.0135], ["C", 0.4972, 0.3335, 0.0133], ["C", 0.6656, 0.6681, 0.0154], ["C", 0.8351, 0.0008, 0.0142], ["C", 0.669, 0.1688, 0.0116], ["C", 0.8345, 0.5018, 0.0138], ["C", 0.9993, 0.8333, 0.0148], ["C", 0.0045, 0.3345, 0.0135], ["Si", 0.1673, 0.6661, 0.0543], ["Si", 0.3323, 0.9997, 0.0546], ["Si", 0.167, 0.167, 0.0543], ["Si", 0.333, 0.5003, 0.0542], ["Si", 0.4994, 0.8331, 0.0546], ["Si", 0.4988, 0.3329, 0.0545], ["Si", 0.6661, 0.6667, 0.0558], ["Si", 0.8338, 0.0005, 0.0549], ["Si", 0.6674, 0.1672, 0.0537], ["Si", 0.8337, 0.5, 0.0548], ["Si", 0.0002, 0.8335, 0.0552], ["Si", 0.0011, 0.3334, 0.0544], ["C", 0.1667, 0.5, 0.0683], ["C", 0.3333, 0.8333, 0.0683], ["C", 0.1667, 1.0, 0.0683], ["C", 0.3333, 0.3333, 0.0683], ["C", 0.5, 0.6667, 0.0683], ["C", 0.5, 0.1667, 0.0683], ["C", 0.6667, 0.5, 0.0683], ["C", 0.8333, 0.8333, 0.0683], ["C", 0.6667, 1.0, 0.0683], ["C", 0.8333, 0.3333, 0.0683], ["C", 0.0, 0.6667, 0.0683], ["C", 0.0, 0.1667, 0.0683], ["Si", 0.1667, 0.5, 0.1095], ["Si", 0.3333, 0.8333, 0.1095], ["Si", 0.1667, 1.0, 0.1095], ["Si", 0.3333, 0.3333, 0.1095], ["Si", 0.5, 0.6667, 0.1095], ["Si", 0.5, 0.1667, 0.1095], ["Si", 0.6667, 0.5, 0.1095], ["Si", 0.8333, 0.8333, 0.1095], ["Si", 0.6667, 1.0, 0.1095], ["Si", 0.8333, 0.3333, 0.1095], ["Si", 0.0, 0.6667, 0.1095], ["Si", 0.0, 0.1667, 0.1095], ["C", 0.1667, 0.6667, 0.1232], ["C", 0.3333, 0.0, 0.1232], ["C", 0.1667, 0.1667, 0.1232], ["C", 0.3333, 0.5, 0.1232], ["C", 0.5, 0.8333, 0.1232], ["C", 0.5, 0.3333, 0.1232], ["C", 0.6667, 0.6667, 0.1232], ["C", 0.8333, 0.0, 0.1232], ["C", 0.6667, 0.1667, 0.1232], ["C", 0.8333, 0.5, 0.1232], ["C", 0.0, 0.8333, 0.1232], ["C", 0.0, 0.3333, 0.1232], ["Si", 0.1667, 0.6667, 0.1643], ["Si", 0.3333, 0.0, 0.1643], ["Si", 0.1667, 0.1667, 0.1643], ["Si", 0.3333, 0.5, 0.1643], ["Si", 0.5, 0.8333, 0.1643], ["Si", 0.5, 0.3333, 0.1643], ["Si", 0.6667, 0.6667, 0.1643], ["Si", 0.8333, 0.0, 0.1643], ["Si", 0.6667, 0.1667, 0.1643], ["Si", 0.8333, 0.5, 0.1643], ["Si", 0.0, 0.8333, 0.1643], ["Si", 0.0, 0.3333, 0.1643], ["C", 1.0, 0.5, 0.1778], ["C", 0.1667, 0.8333, 0.1778], ["C", 0.0, 0.0, 0.1778], ["C", 0.1667, 0.3333, 0.1778], ["C", 0.3333, 0.6667, 0.1778], ["C", 0.3333, 0.1667, 0.1778], ["C", 0.5, 0.5, 0.1778], ["C", 0.6667, 0.8333, 0.1778], ["C", 0.5, 1.0, 0.1778], ["C", 0.6667, 0.3333, 0.1778], ["C", 0.8333, 0.6667, 0.1778], ["C", 0.8333, 0.1667, 0.1778], ["Si", 1.0, 0.5, 0.219], ["Si", 0.1667, 0.8333, 0.219], ["Si", 0.0, 0.0, 0.219], ["Si", 0.1667, 0.3333, 0.219], ["Si", 0.3333, 0.6667, 0.219], ["Si", 0.3333, 0.1667, 0.219], ["Si", 0.5, 0.5, 0.219], ["Si", 0.6667, 0.8333, 0.219], ["Si", 0.5, 1.0, 0.219], ["Si", 0.6667, 0.3333, 0.219], ["Si", 0.8333, 0.6667, 0.219], ["Si", 0.8333, 0.1667, 0.219], ["C", 0.1667, 0.6667, 0.2327], ["C", 0.3333, 0.0, 0.2327], ["C", 0.1667, 0.1667, 0.2327], ["C", 0.3333, 0.5, 0.2327], ["C", 0.5, 0.8333, 0.2327], ["C", 0.5, 0.3333, 0.2327], ["C", 0.6667, 0.6667, 0.2327], ["C", 0.8333, 0.0, 0.2327], ["C", 0.6667, 0.1667, 0.2327], ["C", 0.8333, 0.5, 0.2327], ["C", 0.0, 0.8333, 0.2327], ["C", 0.0, 0.3333, 0.2327], ["H", 0.1667, 0.6667, 0.256], ["H", 0.3333, 0.0, 0.256], ["H", 0.1667, 0.1667, 0.256], ["H", 0.3333, 0.5, 0.256], ["H", 0.5, 0.8333, 0.256], ["H", 0.5, 0.3333, 0.256], ["H", 0.6667, 0.6667, 0.256], ["H", 0.8333, 0.0, 0.256], ["H", 0.6667, 0.1667, 0.256], ["H", 0.8333, 0.5, 0.256], ["H", 0.0, 0.8333, 0.256], ["H", 0.0, 0.3333, 0.256], ["O", 0.0732, 0.1588, 0.8457], ["O", 0.4612, 0.8358, 0.9113], ["O", 0.3409, 0.3594, 0.8642], ["La", 0.5854, 0.8372, 0.7918], ["Si", 0.6573, 0.8121, 0.6676], ["Si", 0.2371, 0.624, 0.7551], ["O", 0.8253, 0.3244, 0.719], ["O", 0.0931, 0.4648, 0.7518], ["La", 0.0409, 0.8261, 0.858], ["La", 0.4875, 0.2765, 0.8358], ["Si", 0.8181, 0.4899, 0.6425], ["O", 0.648, 0.1837, 0.6745], ["O", 0.3484, 0.6762, 0.9624], ["O", 0.2555, 0.2399, 0.8016], ["O", 0.3257, 0.3203, 0.6788], ["O", 0.7106, 0.0585, 0.8256], ["O", 0.6147, 0.4457, 0.8873], ["O", 0.3214, 0.6779, 0.6312], ["O", 0.8005, 0.1041, 0.9038], ["Si", 0.8984, 0.8149, 0.7053], ["La", 0.4527, 0.4455, 0.7215], ["O", 0.9013, 0.3106, 0.799], ["O", 0.1176, 0.6008, 0.6717], ["La", 0.9976, 0.4834, 0.8347], ["La", 0.911, 0.9861, 0.9236], ["La", 0.9584, 0.2194, 0.7485], ["O", 0.957, 0.4839, 0.6292], ["O", 0.6734, 0.8231, 0.9657], ["O", 0.9718, 0.9868, 0.712], ["O", 0.8627, 0.168, 0.964], ["O", 0.06, 0.8743, 0.9068], ["O", 0.5995, 0.5251, 0.8269], ["Si", 0.1672, 0.2867, 0.87], ["Si", 0.6695, 0.6794, 0.9525], ["La", 0.9573, 0.6412, 0.9316], ["O", 0.193, 0.3374, 0.631], ["O", 0.3819, 0.9969, 0.85], ["O", 0.7532, 0.7529, 0.7908], ["Si", 0.3382, 0.3437, 0.6446], ["O", 0.1862, 0.3395, 0.9629], ["La", 0.5422, 0.6201, 0.8726], ["O", 0.8097, 0.6737, 0.967], ["O", 0.1405, 0.8119, 0.9656], ["O", 0.1838, 0.8271, 0.6333], ["O", 0.904, 0.5793, 0.8738], ["O", 0.8202, 0.3925, 0.9121], ["O", 0.4578, 0.3219, 0.7629], ["Si", 0.7035, 0.3152, 0.697], ["O", 0.2947, 0.645, 0.7202], ["O", 0.1842, 0.7312, 0.8335], ["O", 0.0029, 0.9925, 0.9656], ["Si", 0.7564, 0.6671, 0.8197], ["O", 0.7026, 0.9794, 0.673], ["O", 0.4778, 0.1547, 0.9085], ["O", 0.6138, 0.2242, 0.7997], ["O", 0.0266, 0.8019, 0.688], ["O", 0.334, 0.1938, 0.6312], ["Si", 0.3489, 0.6806, 0.9263], ["O", 0.4044, 0.9146, 0.7962], ["La", 0.2988, 0.9455, 0.9288], ["O", 0.7947, 0.4688, 0.6773], ["O", 0.6593, 0.3542, 0.9644], ["O", 0.368, 0.6399, 0.7745], ["Si", 0.0929, 0.1127, 0.813], ["Si", 0.7374, 0.1762, 0.8007], ["La", 0.01, 0.5841, 0.7137], ["O", 0.5319, 0.0074, 0.6312], ["O", 0.332, 0.1582, 0.9632], ["O", 0.4644, 0.7983, 0.8408], ["Si", 0.2371, 0.7309, 0.6536], ["Si", 0.2843, 0.2227, 0.7666], ["O", 0.4801, 0.9892, 0.9651], ["O", 0.6741, 0.3522, 0.6285], ["O", 0.7089, 0.0844, 0.7699], ["O", 0.1041, 0.3968, 0.8698], ["La", 0.4015, 0.3252, 0.9268], ["O", 0.7596, 0.7614, 0.6831], ["O", 0.1618, 0.7269, 0.7567], ["O", 0.5063, 0.7195, 0.6863], ["O", 0.7043, 0.7063, 0.9186], ["O", 0.8288, 0.6391, 0.6307], ["O", 0.8162, 0.1678, 0.6314], ["O", 0.3707, 0.5489, 0.9138], ["O", 0.5038, 0.9145, 0.7273], ["La", 0.6725, 0.1747, 0.9401], ["O", 0.5265, 0.5301, 0.9643], ["O", 0.8603, 0.7039, 0.7322], ["O", 0.7836, 0.7667, 0.8493], ["O", 0.9853, 0.0836, 0.7863], ["La", 0.0157, 0.831, 0.7735], ["O", 0.2411, 0.0561, 0.7597], ["Si", 0.7564, 0.4275, 0.8829], ["La", 0.4864, 0.0926, 0.7557], ["La", 0.0578, 0.374, 0.9267], ["O", 0.5654, 0.308, 0.7122], ["O", 0.1402, 0.2134, 0.9026], ["La", 0.1483, 0.0305, 0.6712], ["O", 0.3502, 0.8456, 0.6781], ["O", 0.013, 0.0021, 0.6326], ["O", 0.2203, 0.2879, 0.7428], ["O", 0.7205, 0.309, 0.8571], ["O", 0.65, 0.7979, 0.6324], ["O", 0.1036, 0.9679, 0.817], ["O", 0.9923, 0.489, 0.9645], ["La", 0.6117, 0.0315, 0.8714], ["Si", 0.6744, 0.0854, 0.6522], ["O", 0.4815, 0.4819, 0.6311], ["Si", 0.3531, 0.8578, 0.8293], ["Si", 0.4195, 0.7912, 0.7039], ["O", 0.8977, 0.6466, 0.8148], ["O", 0.184, 0.6468, 0.918]]}, "definitions": "The barrier for holes is the channel's valence edge less the insulator's, and that for electrons is the insulator's conduction edge less the channel's. By our own rule, the glass's valence edge passes over one filled level for every 20 anions, which in oxides usually puts it 0.2 to 0.7 eV under the highest, and with nitrogen can put it further. Its conduction edge passes over up to as many empty levels that are spread over fewer than ten atoms.", "run_times": ["r²SCAN and HSE06 on the channel's crystal (8 atoms): 8 s on 16 vCPUs (Intel Xeon).", "melt, quench and vibrations of the glass with PET-MAD, 6 runs (99 atoms): 2,179 to 2,580 s each on 4 vCPUs (AMD EPYC).", "r²SCAN relaxation of the glass in the DFT code, 6 runs (99 atoms): 121 to 336 s each on 16 vCPUs (AMD EPYC, Intel Xeon).", "levels of the glass in the DFT code, once with HSE06 and twice with dielectric-dependent PBE0, 6 runs (99 atoms): 197 to 767 s each on 16 vCPUs (AMD EPYC, Intel Xeon).", "melt and quench of the insulator on the channel with PET-MAD, 10 runs (279 atoms): 674 to 1,968 s each on 16 vCPUs (AMD EPYC, Intel Xeon).", "r²SCAN relaxation of the stack in the DFT code, 10 runs (375 atoms): 196 to 589 s each on 16 vCPUs (AMD EPYC, Intel Xeon)."]}